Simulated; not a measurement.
{"material": "amorphous Y₀.₈Hf₀.₂O₁.₁₆N₀.₂₉ on GaN", "family": "amorphous insulators on GaN and silicon carbide", "design": {"channel": "GaN", "host": "Y", "guest": "Hf", "share": 0.2, "nitrogen": 0.2}, "what": "one periodic stack of amorphous Y₀.₈Hf₀.₂O₁.₁₆N₀.₂₉ and GaN(0001), with two interfaces", "formula": "Ga120Hf9Y34H18N134O57", "method": "Quenched from the melt with the learned potential PET-MAD, and partly relaxed in r²SCAN with the channel's inner planes held. The barriers use this stack's line-up, HSE06 edges for the channel, and dielectric-dependent PBE0 edges for the vibrating glass. The channel is two mirrored halves, whose backs are capped with hydrogen and face each other across a gap.", "check_against_measurements": {"summary": "Barriers for holes were compared with 18 photoemission values from three groups, mostly of simple oxides on GaN. A change of insulator within one group's values was 0.63 eV off, against 1.03 eV for predicting no change, but among the metal oxides alone it was hardly better than predicting no change. Barriers for electrons failed the same check (1.6 eV off, no better than no change), and oxynitrides, the interface's own dipole and the other properties are unchecked.", "properties": {"barrier for holes": {"bar": "missed, with an error in a change of 0.63 eV, where 0.5 was allowed and predicting no change gives 1.03", "least_change_taken_as_resolved": "0.65 eV"}}, "failed": {"barrier for electrons": "an error in a change of 1.63 eV, against a bar of 0.50 and 1.60 for predicting no change"}}, "known_limit": "Against 12 measured cases on GaN and SiC, ten of this method's conduction edges were within about 0.8 eV, as often high as low. MgO's was about 3 eV too low, and that of an oxide of Al and Ti 1.5 eV too high. So a change in the barrier for electrons between insulators was no better than predicting none.", "caveats": ["By our own rule, a cell is partly crystallised if its cations' strongest Bragg peak is over half a perfect crystal's. Glassy ones have 0.15 to 0.4 of it, and some lie between.", "The hybrid's gaps of these glasses can miss those of real films by about 2 eV either way. Silica's is 9.9 eV against a measured 8.9 (Afanas'ev and Stesmans, 2000), and MgO's barriers on GaN are 2.3 eV for holes and 0.1 for electrons, against a measured 1.2 and 2.8 (Supardan and colleagues, 2019)."], "quench_ps": 13.8, "partly_crystallised": false, "strongest_bragg_peak_of_the_cations": 0.337, "barriers_ev": {"electrons": 1.382, "holes": -0.281}, "r2scan_gap_at_one_k_point_ev": 0.929, "largest_force_left_ev_angstrom": 0.18, "structure_from_learned_potential": {"lattice_angstrom": [[9.567, 5.524, 0.0], [-9.567, 5.524, 0.0], [0.0, 0.0, 47.363]], "sites_fractional": [["Ga", 0.999, 0.504, 0.5936], ["Ga", 0.1658, 0.8288, 0.591], ["Ga", 0.0031, 0.0094, 0.5879], ["Ga", 0.1417, 0.322, 0.5912], ["Ga", 0.3282, 0.6641, 0.5924], ["Ga", 0.3293, 0.1676, 0.5925], ["Ga", 0.4873, 0.488, 0.5963], ["Ga", 0.6575, 0.8272, 0.5917], ["Ga", 0.5, 0.0024, 0.583], ["Ga", 0.6774, 0.336, 0.5998], ["Ga", 0.8287, 0.6685, 0.5958], ["Ga", 0.8522, 0.171, 0.5939], ["N", 0.1644, 0.6647, 0.5778], ["N", 0.3308, 0.0, 0.5778], ["N", 0.1665, 0.1709, 0.5762], ["N", 0.3224, 0.4916, 0.5807], ["N", 0.4949, 0.8311, 0.5774], ["N", 0.5046, 0.3305, 0.5813], ["N", 0.6568, 0.6586, 0.5807], ["N", 0.8279, 0.9942, 0.5786], ["N", 0.675, 0.1672, 0.5817], ["N", 0.832, 0.5046, 0.5811], ["N", 0.9988, 0.8363, 0.5803], ["N", 0.9925, 0.3417, 0.5761], ["Ga", 0.1659, 0.665, 0.5372], ["Ga", 0.3307, 0.0002, 0.5362], ["Ga", 0.1676, 0.1681, 0.5359], ["Ga", 0.3326, 0.4983, 0.5386], ["Ga", 0.4993, 0.8307, 0.5361], ["Ga", 0.5021, 0.334, 0.5394], ["Ga", 0.6652, 0.664, 0.5387], ["Ga", 0.832, 0.9995, 0.537], ["Ga", 0.6716, 0.1712, 0.5378], ["Ga", 0.8333, 0.5005, 0.5391], ["Ga", 0.9987, 0.8323, 0.5377], ["Ga", 0.9999, 0.3353, 0.5363], ["N", 0.0, 0.5, 0.524], ["N", 0.1667, 0.8333, 0.524], ["N", 0.0, 0.0, 0.524], ["N", 0.1667, 0.3333, 0.524], ["N", 0.3333, 0.6667, 0.524], ["N", 0.3333, 0.1667, 0.524], ["N", 0.5, 0.5, 0.524], ["N", 0.6667, 0.8333, 0.524], ["N", 0.5, 0.0, 0.524], ["N", 0.6667, 0.3333, 0.524], ["N", 0.8333, 0.6667, 0.524], ["N", 0.8333, 0.1667, 0.524], ["Ga", 0.0, 0.5, 0.4827], ["Ga", 0.1667, 0.8333, 0.4827], ["Ga", 0.0, 0.0, 0.4827], ["Ga", 0.1667, 0.3333, 0.4827], ["Ga", 0.3333, 0.6667, 0.4827], ["Ga", 0.3333, 0.1667, 0.4827], ["Ga", 0.5, 0.5, 0.4827], ["Ga", 0.6667, 0.8333, 0.4827], ["Ga", 0.5, 0.0, 0.4827], ["Ga", 0.6667, 0.3333, 0.4827], ["Ga", 0.8333, 0.6667, 0.4827], ["Ga", 0.8333, 0.1667, 0.4827], ["N", 0.1667, 0.6667, 0.4692], ["N", 0.3333, 1.0, 0.4692], ["N", 0.1667, 0.1667, 0.4692], ["N", 0.3333, 0.5, 0.4692], ["N", 0.5, 0.8333, 0.4692], ["N", 0.5, 0.3333, 0.4692], ["N", 0.6667, 0.6667, 0.4692], ["N", 0.8333, 1.0, 0.4692], ["N", 0.6667, 0.1667, 0.4692], ["N", 0.8333, 0.5, 0.4692], ["N", 0.0, 0.8333, 0.4692], ["N", 1.0, 0.3333, 0.4692], ["Ga", 0.1667, 0.6667, 0.4279], ["Ga", 0.3333, 1.0, 0.4279], ["Ga", 0.1667, 0.1667, 0.4279], ["Ga", 0.3333, 0.5, 0.4279], ["Ga", 0.5, 0.8333, 0.4279], ["Ga", 0.5, 0.3333, 0.4279], ["Ga", 0.6667, 0.6667, 0.4279], ["Ga", 0.8333, 1.0, 0.4279], ["Ga", 0.6667, 0.1667, 0.4279], ["Ga", 0.8333, 0.5, 0.4279], ["Ga", 0.0, 0.8333, 0.4279], ["Ga", 1.0, 0.3333, 0.4279], ["N", 0.0, 0.5, 0.4144], ["N", 0.1667, 0.8333, 0.4144], ["N", 0.0, 0.0, 0.4144], ["N", 0.1667, 0.3333, 0.4144], ["N", 0.3333, 0.6667, 0.4144], ["N", 0.3333, 0.1667, 0.4144], ["N", 0.5, 0.5, 0.4144], ["N", 0.6667, 0.8333, 0.4144], ["N", 0.5, 0.0, 0.4144], ["N", 0.6667, 0.3333, 0.4144], ["N", 0.8333, 0.6667, 0.4144], ["N", 0.8333, 0.1667, 0.4144], ["Ga", 0.0, 0.5, 0.3731], ["Ga", 0.1667, 0.8333, 0.3731], ["Ga", 0.0, 0.0, 0.3731], ["Ga", 0.1667, 0.3333, 0.3731], ["Ga", 0.3333, 0.6667, 0.3731], ["Ga", 0.3333, 0.1667, 0.3731], ["Ga", 0.5, 0.5, 0.3731], ["Ga", 0.6667, 0.8333, 0.3731], ["Ga", 0.5, 0.0, 0.3731], ["Ga", 0.6667, 0.3333, 0.3731], ["Ga", 0.8333, 0.6667, 0.3731], ["Ga", 0.8333, 0.1667, 0.3731], ["N", 0.1667, 0.6667, 0.3595], ["N", 0.3333, 1.0, 0.3595], ["N", 0.1667, 0.1667, 0.3595], ["N", 0.3333, 0.5, 0.3595], ["N", 0.5, 0.8333, 0.3595], ["N", 0.5, 0.3333, 0.3595], ["N", 0.6667, 0.6667, 0.3595], ["N", 0.8333, 1.0, 0.3595], ["N", 0.6667, 0.1667, 0.3595], ["N", 0.8333, 0.5, 0.3595], ["N", 0.0, 0.8333, 0.3595], ["N", 1.0, 0.3333, 0.3595], ["H", 0.3333, 1.0, 0.338], ["H", 0.1667, 0.1667, 0.338], ["H", 0.3333, 0.5, 0.338], ["H", 0.5, 0.8333, 0.338], ["H", 0.6667, 0.6667, 0.338], ["H", 0.6667, 0.1667, 0.338], ["H", 0.8333, 0.5, 0.338], ["H", 0.0, 0.8333, 0.338], ["H", 1.0, 0.3333, 0.338], ["Ga", 0.0023, 0.504, 0.0007], ["Ga", 0.1633, 0.8288, 0.0069], ["Ga", 0.0145, 0.01, 0.9964], ["Ga", 0.1666, 0.3354, 0.0011], ["Ga", 0.3391, 0.6635, 0.0028], ["Ga", 0.3413, 0.1721, 0.0064], ["Ga", 0.493, 0.4833, 0.9966], ["Ga", 0.6717, 0.8343, 0.9975], ["Ga", 0.5003, 0.9924, 0.9995], ["Ga", 0.6787, 0.324, 0.9992], ["Ga", 0.8293, 0.6615, 0.9977], ["Ga", 0.8295, 0.1854, 0.9986], ["N", 0.1723, 0.6684, 0.0153], ["N", 0.333, 0.9979, 0.0123], ["N", 0.1728, 0.1694, 0.0141], ["N", 0.3366, 0.4954, 0.0144], ["N", 0.5062, 0.832, 0.0137], ["N", 0.513, 0.3308, 0.0141], ["N", 0.6626, 0.6619, 0.0113], ["N", 0.8418, 0.0106, 0.0091], ["N", 0.6572, 0.1534, 0.0162], ["N", 0.8345, 0.5017, 0.0137], ["N", 0.9971, 0.8337, 0.0118], ["N", 0.0006, 0.3372, 0.0142], ["Ga", 0.1669, 0.6648, 0.0563], ["Ga", 0.3355, 0.0002, 0.056], ["Ga", 0.1657, 0.1668, 0.0556], ["Ga", 0.3346, 0.499, 0.0551], ["Ga", 0.5021, 0.8339, 0.0548], ["Ga", 0.5041, 0.3359, 0.0554], ["Ga", 0.6653, 0.6657, 0.0533], ["Ga", 0.834, 0.0021, 0.0529], ["Ga", 0.6659, 0.1656, 0.0559], ["Ga", 0.8331, 0.5004, 0.0546], ["Ga", 0.9967, 0.833, 0.0548], ["Ga", 0.9994, 0.3334, 0.0551], ["N", 0.0, 0.5, 0.0683], ["N", 0.1667, 0.8333, 0.0683], ["N", 0.0, 0.0, 0.0683], ["N", 0.1667, 0.3333, 0.0683], ["N", 0.3333, 0.6667, 0.0683], ["N", 0.3333, 0.1667, 0.0683], ["N", 0.5, 0.5, 0.0683], ["N", 0.6667, 0.8333, 0.0683], ["N", 0.5, 0.0, 0.0683], ["N", 0.6667, 0.3333, 0.0683], ["N", 0.8333, 0.6667, 0.0683], ["N", 0.8333, 0.1667, 0.0683], ["Ga", 0.0, 0.5, 0.1097], ["Ga", 0.1667, 0.8333, 0.1097], ["Ga", 0.0, 0.0, 0.1097], ["Ga", 0.1667, 0.3333, 0.1097], ["Ga", 0.3333, 0.6667, 0.1097], ["Ga", 0.3333, 0.1667, 0.1097], ["Ga", 0.5, 0.5, 0.1097], ["Ga", 0.6667, 0.8333, 0.1097], ["Ga", 0.5, 0.0, 0.1097], ["Ga", 0.6667, 0.3333, 0.1097], ["Ga", 0.8333, 0.6667, 0.1097], ["Ga", 0.8333, 0.1667, 0.1097], ["N", 0.1667, 0.6667, 0.1232], ["N", 0.3333, 1.0, 0.1232], ["N", 0.1667, 0.1667, 0.1232], ["N", 0.3333, 0.5, 0.1232], ["N", 0.5, 0.8333, 0.1232], ["N", 0.5, 0.3333, 0.1232], ["N", 0.6667, 0.6667, 0.1232], ["N", 0.8333, 1.0, 0.1232], ["N", 0.6667, 0.1667, 0.1232], ["N", 0.8333, 0.5, 0.1232], ["N", 0.0, 0.8333, 0.1232], ["N", 1.0, 0.3333, 0.1232], ["Ga", 0.1667, 0.6667, 0.1645], ["Ga", 0.3333, 1.0, 0.1645], ["Ga", 0.1667, 0.1667, 0.1645], ["Ga", 0.3333, 0.5, 0.1645], ["Ga", 0.5, 0.8333, 0.1645], ["Ga", 0.5, 0.3333, 0.1645], ["Ga", 0.6667, 0.6667, 0.1645], ["Ga", 0.8333, 1.0, 0.1645], ["Ga", 0.6667, 0.1667, 0.1645], ["Ga", 0.8333, 0.5, 0.1645], ["Ga", 0.0, 0.8333, 0.1645], ["Ga", 1.0, 0.3333, 0.1645], ["N", 0.0, 0.5, 0.178], ["N", 0.1667, 0.8333, 0.178], ["N", 0.0, 0.0, 0.178], ["N", 0.1667, 0.3333, 0.178], ["N", 0.3333, 0.6667, 0.178], ["N", 0.3333, 0.1667, 0.178], ["N", 0.5, 0.5, 0.178], ["N", 0.6667, 0.8333, 0.178], ["N", 0.5, 0.0, 0.178], ["N", 0.6667, 0.3333, 0.178], ["N", 0.8333, 0.6667, 0.178], ["N", 0.8333, 0.1667, 0.178], ["Ga", 0.0, 0.5, 0.2193], ["Ga", 0.1667, 0.8333, 0.2193], ["Ga", 0.0, 0.0, 0.2193], ["Ga", 0.1667, 0.3333, 0.2193], ["Ga", 0.3333, 0.6667, 0.2193], ["Ga", 0.3333, 0.1667, 0.2193], ["Ga", 0.5, 0.5, 0.2193], ["Ga", 0.6667, 0.8333, 0.2193], ["Ga", 0.5, 0.0, 0.2193], ["Ga", 0.6667, 0.3333, 0.2193], ["Ga", 0.8333, 0.6667, 0.2193], ["Ga", 0.8333, 0.1667, 0.2193], ["N", 0.1667, 0.6667, 0.2329], ["N", 0.3333, 1.0, 0.2329], ["N", 0.1667, 0.1667, 0.2329], ["N", 0.3333, 0.5, 0.2329], ["N", 0.5, 0.8333, 0.2329], ["N", 0.5, 0.3333, 0.2329], ["N", 0.6667, 0.6667, 0.2329], ["N", 0.8333, 1.0, 0.2329], ["N", 0.6667, 0.1667, 0.2329], ["N", 0.8333, 0.5, 0.2329], ["N", 0.0, 0.8333, 0.2329], ["N", 1.0, 0.3333, 0.2329], ["H", 0.3333, 1.0, 0.2544], ["H", 0.1667, 0.1667, 0.2544], ["H", 0.3333, 0.5, 0.2544], ["H", 0.5, 0.8333, 0.2544], ["H", 0.6667, 0.6667, 0.2544], ["H", 0.6667, 0.1667, 0.2544], ["H", 0.8333, 0.5, 0.2544], ["H", 0.0, 0.8333, 0.2544], ["H", 1.0, 0.3333, 0.2544], ["O", 0.3968, 0.4402, 0.8195], ["Y", 0.2092, 0.4761, 0.8038], ["Y", 0.9017, 0.2833, 0.6634], ["O", 0.3727, 0.6636, 0.861], ["Y", 0.1081, 0.0756, 0.7109], ["O", 0.8093, 0.1808, 0.8549], ["O", 0.1513, 0.3286, 0.9632], ["O", 0.1984, 0.2518, 0.7434], ["O", 0.0361, 0.767, 0.7711], ["O", 0.0326, 0.5522, 0.9635], ["O", 0.1954, 0.672, 0.8206], ["O", 0.852, 0.6709, 0.7266], ["O", 0.7673, 0.7939, 0.8976], ["O", 0.6256, 0.2165, 0.9042], ["N", 0.279, 0.1428, 0.6301], ["N", 0.6236, 0.862, 0.8404], ["Y", 0.1642, 0.5003, 0.9379], ["N", 0.9918, 0.2787, 0.8063], ["Y", 0.9943, 0.2575, 0.8864], ["O", 0.9242, 0.5287, 0.845], ["Y", 0.038, 0.6524, 0.7295], ["O", 0.7414, 0.0569, 0.6726], ["O", 0.5698, 0.472, 0.7569], ["Y", 0.85, 0.4727, 0.9374], ["Y", 0.8124, 0.5341, 0.6669], ["Y", 0.0216, 0.7254, 0.8161], ["N", 0.7695, 0.2821, 0.9676], ["Y", 0.2684, 0.9567, 0.7734], ["Hf", 0.4229, 0.7966, 0.9329], ["O", 0.8717, 0.115, 0.9217], ["O", 0.1306, 0.4242, 0.8545], ["Hf", 0.5765, 0.7606, 0.8799], ["O", 0.2559, 0.7786, 0.7441], ["O", 0.5696, 0.9284, 0.9026], ["Y", 0.8783, 0.9343, 0.933], ["O", 0.835, 0.6955, 0.6346], ["Y", 0.3603, 0.9188, 0.7084], ["O", 0.4502, 0.9412, 0.793], ["Y", 0.1862, 0.2646, 0.6528], ["O", 0.0368, 0.2306, 0.6899], ["Hf", 0.4064, 0.8134, 0.8259], ["N", 0.3546, 0.2396, 0.8893], ["O", 0.8169, 0.6469, 0.9585], ["Y", 0.199, 0.0161, 0.8584], ["Y", 0.9869, 0.1673, 0.766], ["O", 0.6495, 0.7653, 0.7485], ["Y", 0.4893, 0.281, 0.6586], ["O", 0.6398, 0.8354, 0.6301], ["Y", 0.7282, 0.9571, 0.7178], ["Y", 0.5768, 0.3726, 0.7969], ["O", 0.1493, 0.773, 0.6864], ["Y", 0.2651, 0.254, 0.9363], ["O", 0.6829, 0.8325, 0.9578], ["O", 0.9255, 0.977, 0.736], ["O", 0.3049, 0.2596, 0.689], ["O", 0.5898, 0.2716, 0.848], ["Hf", 0.6453, 0.6051, 0.7192], ["O", 0.1756, 0.8064, 0.6295], ["N", 0.5714, 0.5761, 0.8645], ["O", 0.491, 0.9688, 0.9601], ["Y", 0.8749, 0.0377, 0.8322], ["Y", 0.5866, 0.0775, 0.8665], ["O", 0.1778, 0.9569, 0.8153], ["Hf", 0.5725, 0.6453, 0.8227], ["O", 0.807, 0.1465, 0.7455], ["O", 0.0548, 0.9904, 0.6681], ["O", 0.2699, 0.039, 0.7292], ["O", 0.3743, 0.9335, 0.8544], ["Y", 0.8105, 0.6542, 0.8675], ["N", 0.6086, 0.436, 0.6941], ["Y", 0.4709, 0.6268, 0.6657], ["O", 0.0443, 0.7928, 0.8646], ["Y", 0.4212, 0.29, 0.7314], ["O", 0.0707, 0.0298, 0.9584], ["O", 0.4322, 0.6776, 0.7975], ["N", 0.4621, 0.4119, 0.9589], ["O", 0.4471, 0.4554, 0.635], ["Y", 0.8268, 0.8786, 0.6547], ["Hf", 0.5601, 0.3366, 0.8843], ["Y", 0.6269, 0.1195, 0.7691], ["O", 0.7171, 0.511, 0.9056], ["O", 0.9886, 0.4494, 0.906], ["Hf", 0.1798, 0.6424, 0.6581], ["O", 0.0357, 0.0895, 0.8638], ["Hf", 0.2166, 0.9691, 0.6534], ["O", 0.2, 0.3647, 0.9075], ["Y", 0.4223, 0.7139, 0.7518], ["O", 0.1936, 0.5084, 0.7569], ["N", 0.9948, 0.2048, 0.6237], ["Y", 0.14, 0.619, 0.8706], ["Y", 0.1996, 0.4153, 0.7158], ["O", 0.2462, 0.7125, 0.9131], ["O", 0.4118, 0.7859, 0.6801], ["O", 0.4255, 0.5604, 0.7159], ["Y", 0.5408, 0.9532, 0.6514], ["O", 0.0194, 0.5082, 0.633], ["N", 0.7049, 0.3336, 0.6396], ["Y", 0.3291, 0.4282, 0.8672], ["O", 0.4691, 0.6553, 0.9161], ["O", 0.9749, 0.4914, 0.6898], ["Hf", 0.8663, 0.3398, 0.8256], ["O", 0.4616, 0.1848, 0.769], ["Y", 0.6823, 0.1118, 0.9356], ["Y", 0.6181, 0.6017, 0.9364], ["O", 0.9178, 0.985, 0.7928], ["N", 0.415, 0.0483, 0.6683], ["O", 0.3463, 0.6957, 0.6305], ["N", 0.7379, 0.316, 0.7947], ["O", 0.3402, 0.6613, 0.9644], ["N", 0.7631, 0.6659, 0.8149], ["Y", 0.848, 0.7981, 0.7675], ["O", 0.2272, 0.4914, 0.6697], ["O", 0.5355, 0.9433, 0.7345], ["N", 0.6896, 0.7559, 0.6875]]}, "structure_after_r2scan": {"lattice_angstrom": [[9.567, 5.524, 0.0], [-9.567, 5.524, 0.0], [0.0, 0.0, 47.363]], "sites_fractional": [["Ga", 0.0022, 0.5026, 0.5945], ["Ga", 0.1659, 0.8266, 0.5915], ["Ga", 0.0053, 0.0165, 0.5909], ["Ga", 0.1457, 0.3222, 0.591], ["Ga", 0.3328, 0.6656, 0.5944], ["Ga", 0.3311, 0.1637, 0.5928], ["Ga", 0.4876, 0.4839, 0.596], ["Ga", 0.6639, 0.8319, 0.5903], ["Ga", 0.5025, 0.0011, 0.5853], ["Ga", 0.6807, 0.3364, 0.5996], ["Ga", 0.8307, 0.6694, 0.596], ["Ga", 0.8505, 0.1652, 0.5928], ["N", 0.168, 0.6632, 0.5785], ["N", 0.3325, 0.9963, 0.5781], ["N", 0.1709, 0.1717, 0.5765], ["N", 0.3252, 0.4936, 0.5811], ["N", 0.496, 0.83, 0.5778], ["N", 0.5063, 0.3282, 0.581], ["N", 0.658, 0.6581, 0.581], ["N", 0.8324, 0.995, 0.5767], ["N", 0.6762, 0.1671, 0.5814], ["N", 0.8364, 0.5061, 0.5813], ["N", 0.0005, 0.839, 0.5812], ["N", 0.9943, 0.34, 0.5765], ["Ga", 0.1665, 0.6648, 0.5378], ["Ga", 0.3316, 0.9998, 0.5368], ["Ga", 0.1675, 0.1676, 0.5364], ["Ga", 0.3326, 0.499, 0.5389], ["Ga", 0.4988, 0.8311, 0.5367], ["Ga", 0.5021, 0.3333, 0.5394], ["Ga", 0.6654, 0.6638, 0.539], ["Ga", 0.8334, 0.9998, 0.5365], ["Ga", 0.6708, 0.1703, 0.5383], ["Ga", 0.8339, 0.5008, 0.5395], ["Ga", 0.9989, 0.8336, 0.5386], ["Ga", 0.9998, 0.3353, 0.5367], ["N", 0.0, 0.5, 0.524], ["N", 0.1667, 0.8333, 0.524], ["N", 0.0, 0.0, 0.524], ["N", 0.1667, 0.3333, 0.524], ["N", 0.3333, 0.6667, 0.524], ["N", 0.3333, 0.1667, 0.524], ["N", 0.5, 0.5, 0.524], ["N", 0.6667, 0.8333, 0.524], ["N", 0.5, 0.0, 0.524], ["N", 0.6667, 0.3333, 0.524], ["N", 0.8333, 0.6667, 0.524], ["N", 0.8333, 0.1667, 0.524], ["Ga", 0.0, 0.5, 0.4827], ["Ga", 0.1667, 0.8333, 0.4827], ["Ga", 0.0, 0.0, 0.4827], ["Ga", 0.1667, 0.3333, 0.4827], ["Ga", 0.3333, 0.6667, 0.4827], ["Ga", 0.3333, 0.1667, 0.4827], ["Ga", 0.5, 0.5, 0.4827], ["Ga", 0.6667, 0.8333, 0.4827], ["Ga", 0.5, 0.0, 0.4827], ["Ga", 0.6667, 0.3333, 0.4827], ["Ga", 0.8333, 0.6667, 0.4827], ["Ga", 0.8333, 0.1667, 0.4827], ["N", 0.1667, 0.6667, 0.4692], ["N", 0.3333, 1.0, 0.4692], ["N", 0.1667, 0.1667, 0.4692], ["N", 0.3333, 0.5, 0.4692], ["N", 0.5, 0.8333, 0.4692], ["N", 0.5, 0.3333, 0.4692], ["N", 0.6667, 0.6667, 0.4692], ["N", 0.8333, 1.0, 0.4692], ["N", 0.6667, 0.1667, 0.4692], ["N", 0.8333, 0.5, 0.4692], ["N", 0.0, 0.8333, 0.4692], ["N", 1.0, 0.3333, 0.4692], ["Ga", 0.1667, 0.6667, 0.4279], ["Ga", 0.3333, 1.0, 0.4279], ["Ga", 0.1667, 0.1667, 0.4279], ["Ga", 0.3333, 0.5, 0.4279], ["Ga", 0.5, 0.8333, 0.4279], ["Ga", 0.5, 0.3333, 0.4279], ["Ga", 0.6667, 0.6667, 0.4279], ["Ga", 0.8333, 1.0, 0.4279], ["Ga", 0.6667, 0.1667, 0.4279], ["Ga", 0.8333, 0.5, 0.4279], ["Ga", 0.0, 0.8333, 0.4279], ["Ga", 1.0, 0.3333, 0.4279], ["N", 0.0, 0.5, 0.4144], ["N", 0.1667, 0.8333, 0.4144], ["N", 0.0, 0.0, 0.4144], ["N", 0.1667, 0.3333, 0.4144], ["N", 0.3333, 0.6667, 0.4144], ["N", 0.3333, 0.1667, 0.4144], ["N", 0.5, 0.5, 0.4144], ["N", 0.6667, 0.8333, 0.4144], ["N", 0.5, 0.0, 0.4144], ["N", 0.6667, 0.3333, 0.4144], ["N", 0.8333, 0.6667, 0.4144], ["N", 0.8333, 0.1667, 0.4144], ["Ga", 0.0, 0.5, 0.3731], ["Ga", 0.1667, 0.8333, 0.3731], ["Ga", 0.0, 0.0, 0.3731], ["Ga", 0.1667, 0.3333, 0.3731], ["Ga", 0.3333, 0.6667, 0.3731], ["Ga", 0.3333, 0.1667, 0.3731], ["Ga", 0.5, 0.5, 0.3731], ["Ga", 0.6667, 0.8333, 0.3731], ["Ga", 0.5, 0.0, 0.3731], ["Ga", 0.6667, 0.3333, 0.3731], ["Ga", 0.8333, 0.6667, 0.3731], ["Ga", 0.8333, 0.1667, 0.3731], ["N", 0.1667, 0.6667, 0.3595], ["N", 0.3333, 1.0, 0.3595], ["N", 0.1667, 0.1667, 0.3595], ["N", 0.3333, 0.5, 0.3595], ["N", 0.5, 0.8333, 0.3595], ["N", 0.5, 0.3333, 0.3595], ["N", 0.6667, 0.6667, 0.3595], ["N", 0.8333, 1.0, 0.3595], ["N", 0.6667, 0.1667, 0.3595], ["N", 0.8333, 0.5, 0.3595], ["N", 0.0, 0.8333, 0.3595], ["N", 1.0, 0.3333, 0.3595], ["H", 0.3333, 1.0, 0.338], ["H", 0.1667, 0.1667, 0.338], ["H", 0.3333, 0.5, 0.338], ["H", 0.5, 0.8333, 0.338], ["H", 0.6667, 0.6667, 0.338], ["H", 0.6667, 0.1667, 0.338], ["H", 0.8333, 0.5, 0.338], ["H", 0.0, 0.8333, 0.338], ["H", 1.0, 0.3333, 0.338], ["Ga", 0.0, 0.5063, 0.0005], ["Ga", 0.1618, 0.8297, 0.0059], ["Ga", 0.0107, 0.0112, 0.9957], ["Ga", 0.1639, 0.3377, 0.0003], ["Ga", 0.3374, 0.6658, 0.0022], ["Ga", 0.3396, 0.1746, 0.0049], ["Ga", 0.4903, 0.4849, 0.9961], ["Ga", 0.6706, 0.8357, 0.9971], ["Ga", 0.4995, 0.9947, 0.999], ["Ga", 0.6763, 0.326, 0.9989], ["Ga", 0.8263, 0.662, 0.9976], ["Ga", 0.8268, 0.1883, 0.9974], ["N", 0.1709, 0.6699, 0.0152], ["N", 0.3317, 0.9998, 0.012], ["N", 0.1705, 0.171, 0.0135], ["N", 0.3341, 0.4974, 0.0141], ["N", 0.505, 0.834, 0.0134], ["N", 0.5108, 0.3329, 0.0138], ["N", 0.6606, 0.6635, 0.0115], ["N", 0.8396, 0.0123, 0.009], ["N", 0.656, 0.1554, 0.0159], ["N", 0.8325, 0.5029, 0.0139], ["N", 0.9959, 0.8354, 0.0115], ["N", 0.9977, 0.3385, 0.0139], ["Ga", 0.1669, 0.6651, 0.056], ["Ga", 0.3353, 0.0006, 0.0554], ["Ga", 0.1655, 0.1671, 0.055], ["Ga", 0.3342, 0.4992, 0.0547], ["Ga", 0.5021, 0.8341, 0.0544], ["Ga", 0.5041, 0.3359, 0.055], ["Ga", 0.6648, 0.6659, 0.0531], ["Ga", 0.8337, 0.0027, 0.0524], ["Ga", 0.6659, 0.1656, 0.0555], ["Ga", 0.8328, 0.5005, 0.0545], ["Ga", 0.9965, 0.8332, 0.0543], ["Ga", 0.9988, 0.3334, 0.0546], ["N", 0.0, 0.5, 0.0683], ["N", 0.1667, 0.8333, 0.0683], ["N", 0.0, 0.0, 0.0683], ["N", 0.1667, 0.3333, 0.0683], ["N", 0.3333, 0.6667, 0.0683], ["N", 0.3333, 0.1667, 0.0683], ["N", 0.5, 0.5, 0.0683], ["N", 0.6667, 0.8333, 0.0683], ["N", 0.5, 0.0, 0.0683], ["N", 0.6667, 0.3333, 0.0683], ["N", 0.8333, 0.6667, 0.0683], ["N", 0.8333, 0.1667, 0.0683], ["Ga", 0.0, 0.5, 0.1097], ["Ga", 0.1667, 0.8333, 0.1097], ["Ga", 0.0, 0.0, 0.1097], ["Ga", 0.1667, 0.3333, 0.1097], ["Ga", 0.3333, 0.6667, 0.1097], ["Ga", 0.3333, 0.1667, 0.1097], ["Ga", 0.5, 0.5, 0.1097], ["Ga", 0.6667, 0.8333, 0.1097], ["Ga", 0.5, 0.0, 0.1097], ["Ga", 0.6667, 0.3333, 0.1097], ["Ga", 0.8333, 0.6667, 0.1097], ["Ga", 0.8333, 0.1667, 0.1097], ["N", 0.1667, 0.6667, 0.1232], ["N", 0.3333, 1.0, 0.1232], ["N", 0.1667, 0.1667, 0.1232], ["N", 0.3333, 0.5, 0.1232], ["N", 0.5, 0.8333, 0.1232], ["N", 0.5, 0.3333, 0.1232], ["N", 0.6667, 0.6667, 0.1232], ["N", 0.8333, 1.0, 0.1232], ["N", 0.6667, 0.1667, 0.1232], ["N", 0.8333, 0.5, 0.1232], ["N", 0.0, 0.8333, 0.1232], ["N", 1.0, 0.3333, 0.1232], ["Ga", 0.1667, 0.6667, 0.1645], ["Ga", 0.3333, 1.0, 0.1645], ["Ga", 0.1667, 0.1667, 0.1645], ["Ga", 0.3333, 0.5, 0.1645], ["Ga", 0.5, 0.8333, 0.1645], ["Ga", 0.5, 0.3333, 0.1645], ["Ga", 0.6667, 0.6667, 0.1645], ["Ga", 0.8333, 1.0, 0.1645], ["Ga", 0.6667, 0.1667, 0.1645], ["Ga", 0.8333, 0.5, 0.1645], ["Ga", 0.0, 0.8333, 0.1645], ["Ga", 1.0, 0.3333, 0.1645], ["N", 0.0, 0.5, 0.178], ["N", 0.1667, 0.8333, 0.178], ["N", 0.0, 0.0, 0.178], ["N", 0.1667, 0.3333, 0.178], ["N", 0.3333, 0.6667, 0.178], ["N", 0.3333, 0.1667, 0.178], ["N", 0.5, 0.5, 0.178], ["N", 0.6667, 0.8333, 0.178], ["N", 0.5, 0.0, 0.178], ["N", 0.6667, 0.3333, 0.178], ["N", 0.8333, 0.6667, 0.178], ["N", 0.8333, 0.1667, 0.178], ["Ga", 0.0, 0.5, 0.2193], ["Ga", 0.1667, 0.8333, 0.2193], ["Ga", 0.0, 0.0, 0.2193], ["Ga", 0.1667, 0.3333, 0.2193], ["Ga", 0.3333, 0.6667, 0.2193], ["Ga", 0.3333, 0.1667, 0.2193], ["Ga", 0.5, 0.5, 0.2193], ["Ga", 0.6667, 0.8333, 0.2193], ["Ga", 0.5, 0.0, 0.2193], ["Ga", 0.6667, 0.3333, 0.2193], ["Ga", 0.8333, 0.6667, 0.2193], ["Ga", 0.8333, 0.1667, 0.2193], ["N", 0.1667, 0.6667, 0.2329], ["N", 0.3333, 1.0, 0.2329], ["N", 0.1667, 0.1667, 0.2329], ["N", 0.3333, 0.5, 0.2329], ["N", 0.5, 0.8333, 0.2329], ["N", 0.5, 0.3333, 0.2329], ["N", 0.6667, 0.6667, 0.2329], ["N", 0.8333, 1.0, 0.2329], ["N", 0.6667, 0.1667, 0.2329], ["N", 0.8333, 0.5, 0.2329], ["N", 0.0, 0.8333, 0.2329], ["N", 1.0, 0.3333, 0.2329], ["H", 0.3333, 1.0, 0.2544], ["H", 0.1667, 0.1667, 0.2544], ["H", 0.3333, 0.5, 0.2544], ["H", 0.5, 0.8333, 0.2544], ["H", 0.6667, 0.6667, 0.2544], ["H", 0.6667, 0.1667, 0.2544], ["H", 0.8333, 0.5, 0.2544], ["H", 0.0, 0.8333, 0.2544], ["H", 1.0, 0.3333, 0.2544], ["O", 0.3786, 0.4498, 0.8181], ["Y", 0.2043, 0.4875, 0.8003], ["Y", 0.9032, 0.2714, 0.6618], ["O", 0.3607, 0.6674, 0.8606], ["Y", 0.1068, 0.0706, 0.7111], ["O", 0.8007, 0.1878, 0.8536], ["O", 0.1454, 0.3371, 0.9626], ["O", 0.187, 0.2538, 0.7426], ["O", 0.02, 0.7607, 0.77], ["O", 0.0257, 0.5579, 0.9636], ["O", 0.1883, 0.6785, 0.8185], ["O", 0.8586, 0.66, 0.7179], ["O", 0.7563, 0.7976, 0.8968], ["O", 0.6137, 0.2263, 0.9004], ["N", 0.2778, 0.1229, 0.6299], ["N", 0.6127, 0.8604, 0.8394], ["Y", 0.1584, 0.5096, 0.9372], ["N", 0.9983, 0.2822, 0.8058], ["Y", 0.9827, 0.2673, 0.8864], ["O", 0.9161, 0.537, 0.8447], ["Y", 0.0494, 0.6508, 0.7312], ["O", 0.7438, 0.0547, 0.6739], ["O", 0.595, 0.486, 0.7548], ["Y", 0.8427, 0.4797, 0.937], ["Y", 0.8165, 0.5363, 0.6672], ["Y", 0.0151, 0.7312, 0.8154], ["N", 0.763, 0.2853, 0.967], ["Y", 0.2724, 0.9704, 0.7744], ["Hf", 0.4162, 0.8046, 0.9319], ["O", 0.8577, 0.1237, 0.9212], ["O", 0.1081, 0.4329, 0.8539], ["Hf", 0.5656, 0.764, 0.8791], ["O", 0.2608, 0.7947, 0.7467], ["O", 0.5584, 0.9354, 0.9011], ["Y", 0.8702, 0.9455, 0.9311], ["O", 0.8316, 0.6924, 0.6352], ["Y", 0.3567, 0.9232, 0.7095], ["O", 0.4554, 0.9641, 0.7952], ["Y", 0.1796, 0.2377, 0.6523], ["O", 0.0281, 0.2108, 0.6896], ["Hf", 0.4003, 0.8168, 0.8245], ["N", 0.3424, 0.2485, 0.8892], ["O", 0.8071, 0.6441, 0.9589], ["Y", 0.1921, 0.0233, 0.8579], ["Y", 0.984, 0.1629, 0.767], ["O", 0.6474, 0.7643, 0.746], ["Y", 0.4905, 0.2622, 0.658], ["O", 0.6707, 0.8753, 0.6273], ["Y", 0.7361, 0.967, 0.7181], ["Y", 0.59, 0.3827, 0.7973], ["O", 0.1451, 0.7731, 0.6869], ["Y", 0.2576, 0.2615, 0.935], ["O", 0.6831, 0.8337, 0.9577], ["O", 0.9253, 0.9717, 0.7367], ["O", 0.3087, 0.2491, 0.6882], ["O", 0.556, 0.2737, 0.8452], ["Hf", 0.6589, 0.6113, 0.718], ["O", 0.1675, 0.7872, 0.6297], ["N", 0.5575, 0.574, 0.8639], ["O", 0.4893, 0.9767, 0.9596], ["Y", 0.8645, 0.0394, 0.833], ["Y", 0.5728, 0.0901, 0.8628], ["O", 0.165, 0.9638, 0.8144], ["Hf", 0.5618, 0.6472, 0.8217], ["O", 0.8106, 0.1535, 0.7458], ["O", 0.0558, 0.9831, 0.668], ["O", 0.2744, 0.0481, 0.73], ["O", 0.3596, 0.9328, 0.8536], ["Y", 0.8025, 0.657, 0.8667], ["N", 0.6018, 0.4524, 0.6889], ["Y", 0.4534, 0.5632, 0.6707], ["O", 0.0376, 0.8004, 0.864], ["Y", 0.4117, 0.3086, 0.7321], ["O", 0.0607, 0.0339, 0.9574], ["O", 0.4278, 0.6877, 0.7944], ["N", 0.4557, 0.4147, 0.9585], ["O", 0.4389, 0.4307, 0.6336], ["Y", 0.8247, 0.8752, 0.6555], ["Hf", 0.5444, 0.3503, 0.8816], ["Y", 0.6283, 0.1291, 0.7686], ["O", 0.7081, 0.5162, 0.9052], ["O", 0.9817, 0.4602, 0.906], ["Hf", 0.1814, 0.6293, 0.6612], ["O", 0.0259, 0.0964, 0.8651], ["Hf", 0.2139, 0.9484, 0.6539], ["O", 0.1889, 0.3727, 0.9066], ["Y", 0.4191, 0.7102, 0.7466], ["O", 0.1755, 0.5211, 0.7533], ["N", 0.9926, 0.1855, 0.622], ["Y", 0.1326, 0.6337, 0.8702], ["Y", 0.1703, 0.4083, 0.714], ["O", 0.2385, 0.7232, 0.9131], ["O", 0.3643, 0.7295, 0.6883], ["O", 0.4077, 0.5233, 0.7184], ["Y", 0.5326, 0.8933, 0.6586], ["O", 0.0236, 0.4952, 0.6334], ["N", 0.7105, 0.3399, 0.6394], ["Y", 0.3099, 0.4348, 0.8652], ["O", 0.4618, 0.6625, 0.9162], ["O", 0.0078, 0.4875, 0.6914], ["Hf", 0.8805, 0.3505, 0.8257], ["O", 0.465, 0.1993, 0.769], ["Y", 0.6681, 0.1238, 0.9326], ["Y", 0.6137, 0.6081, 0.9356], ["O", 0.8953, 0.978, 0.7935], ["N", 0.4178, 0.0207, 0.6662], ["O", 0.3587, 0.6933, 0.6332], ["N", 0.7418, 0.3168, 0.796], ["O", 0.3342, 0.6704, 0.9641], ["N", 0.7516, 0.665, 0.8146], ["Y", 0.8368, 0.7965, 0.7687], ["O", 0.2182, 0.4598, 0.667], ["O", 0.5379, 0.9471, 0.7329], ["N", 0.6593, 0.7587, 0.6859]]}, "definitions": "The barrier for holes is the channel's valence edge less the insulator's, and that for electrons is the insulator's conduction edge less the channel's. By our own rule, the glass's valence edge passes over one filled level for every 20 anions, which in oxides usually puts it 0.2 to 0.7 eV under the highest, and with nitrogen can put it further. Its conduction edge passes over up to as many empty levels that are spread over fewer than ten atoms.", "run_times": ["r²SCAN and HSE06 on the channel's crystal (4 atoms): 11 s on 16 vCPUs (Intel Xeon).", "melt, quench and vibrations of the glass with PET-MAD, 6 runs (98 atoms): 1,075 to 2,296 s each on 4 vCPUs (AMD EPYC, Intel Xeon).", "r²SCAN relaxation of the glass in the DFT code, 6 runs (98 atoms): 139 to 633 s each on 16 vCPUs (Intel Xeon).", "levels of the glass in the DFT code, once with HSE06 and twice with dielectric-dependent PBE0, 6 runs (98 atoms): 383 to 895 s each on 16 vCPUs (Intel Xeon).", "melt and quench of the insulator on the channel with PET-MAD, 10 runs (282 atoms): 648 to 1,760 s each on 16 vCPUs (AMD EPYC, Intel Xeon).", "r²SCAN relaxation of the stack in the DFT code, 10 runs (372 atoms): 588 to 2,062 s each on 16 vCPUs (Intel Xeon)."]}